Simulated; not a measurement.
{"formula": "KMnO4", "space_group": "Pnma", "property": "large polarons", "method": {"name": "r²SCAN, by Fröhlich's model and Feynman's solution of it, from the band masses, the Born charges and the vibrations at Γ", "program": "dft", "known_error": "In our tests on six simple semiconductors and halides, the electrons' coupling lay within 20% of the value that follows from measurements in five (listed by Devreese, arXiv:cond-mat/0004497) and was half of it in CuCl (whose measured phonon we took from memory), and holes, edges of d or f bands and compounds of Pb, Bi or Po weren't tested."}, "notes": ["The remaining notes are on the crystal's structure and ground state.", "The gap in r²SCAN is typically 20 to 30% too narrow, by our tests."], "caution": "Some of these results are doubtful; see the notes after them.", "values": {"electron_frohlich_coupling": null, "electron_polaron_binding_meV": null, "electron_polaron_mass_m_e": null, "hole_frohlich_coupling": null, "hole_polaron_binding_meV": null, "hole_polaron_mass_m_e": null, "mean_longitudinal_polar_phonon_meV": null}, "structure": {"cell": {"a": 9.041, "b": 5.645, "c": 7.362}, "sites": [["K", "4c", 0.1817, 0.25, 0.1571], ["Mn", "4c", 0.0625, 0.25, 0.6925], ["O", "4c", 0.1869, 0.25, 0.5394], ["O", "4c", 0.4025, 0.25, 0.8973], ["O", "8d", 0.081, 0.0192, 0.8164]], "relaxed_in": "r²SCAN", "starting_structure": "a measured one from the Crystallography Open Database"}, "ground_state": {"method": "r²SCAN", "program": "dft", "energy_above_hull_meV_per_atom": 25, "magnetic_order": "none"}, "notes_on_the_results": {"notes": ["A vibration at Γ is too near zero to tell whether the crystal would distort. It lies at 22i cm⁻¹, and its kinetic energy is 70% O and 26% K. The model can't be solved with that vibration. ε∞, which doesn't depend on the vibrations, is 2.85."]}, "run_times": {"this_property": ["r²SCAN DFPT Γ-point phonons, permittivity and Born charges with their ground state (24 atoms, 54 k-points, further k-points of its own for the field's response): 2.4 min on 16 vCPUs (Intel Xeon).", "r²SCAN single point with band energies, 3 runs (24 atoms, 24 k-points): from 6 s (bands at 21 k-points) to 56 s (bands at 105 k-points) on 16 vCPUs, summing to 77 s.", "r²SCAN single point with band energies, 4 runs (24 atoms, 24 k-points): from 15 s (bands at 4 k-points) to 20 s (bands at 7 k-points) on 4 vCPUs (Intel Xeon), summing to 71 s.", "Together these used 63 vCPU-minutes."]}}